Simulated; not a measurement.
{"formula": "Y2Mo4O15", "space_group": "P2_1/c", "property": "relaxed structure and ground state", "method": {"name": "RPBE", "program": "dft", "in_general": "The crystal is relaxed with density functional theory in a plane-wave PAW code, using RPBE, a GGA functional, with spin. DFT starts from a learned potential's guess (PET-MAD or PET-OMat) where that lies near the starting structure, and from the starting structure too where the guess goes far. A few collinear magnetic orders are tried wherever a moment survives, and the relaxation keeps the starting symmetry unless such an order lowers it. All this is at 0 K, for perfectly ordered crystals, without zero-point energy, spin–orbit coupling, a Hubbard U or long-range dispersion forces."}, "values": {"volume_Å3_per_atom": 17.94, "density_g_per_cm3": 3.53, "formation_energy_eV_per_atom": -2.365, "band_gap_eV": 3.4, "least_direct_gap_eV": 3.41, "magnetic_order": "none"}, "structure": {"cell": {"a": 7.35, "b": 9.761, "c": 10.82, "beta": 103.87}, "sites": [["Y", "4e", 0.2984, 0.022, 0.723], ["Mo", "4e", 0.1207, 0.0838, 0.157], ["Mo", "4e", 0.4388, 0.7429, 0.9959], ["O", "2a", 0, 0, 0], ["O", "4e", 0.0152, 0.0251, 0.2778], ["O", "4e", 0.1202, 0.2371, 0.6513], ["O", "4e", 0.3027, 0.6425, 0.3825], ["O", "4e", 0.2964, 0.6534, 0.0819], ["O", "4e", 0.3556, 0.0332, 0.1969], ["O", "4e", 0.3872, 0.1631, 0.8932], ["O", "4e", 0.4463, 0.1267, 0.5854]], "relaxed_in": "RPBE", "starting_structure": "a measured one from the Crystallography Open Database", "before_relaxation": {"space_group": "P2_1/c", "cell": {"a": 6.819, "b": 9.591, "c": 10.53, "beta": 105.59}, "sites": [["Y", "4e", 0.2874, 0.023, 0.7232], ["Mo", "4e", 0.1211, 0.0951, 0.1561], ["Mo", "4e", 0.4183, 0.7432, 0.9887], ["O", "2a", 0, 0, 0], ["O", "4e", 0.0547, 0.028, 0.2933], ["O", "4e", 0.1112, 0.2242, 0.6464], ["O", "4e", 0.2545, 0.6345, 0.3824], ["O", "4e", 0.2776, 0.6528, 0.0796], ["O", "4e", 0.3781, 0.0569, 0.1832], ["O", "4e", 0.3824, 0.1682, 0.8995], ["O", "4e", 0.4782, 0.127, 0.6028]]}}, "measured": ["Measured at an unlisted temperature: a = 6.819 Å, b = 9.591 Å, c = 10.530 Å and β = 105.59° (Laufer et al., New Journal of Chemistry, 2013; COD 7054112). The relaxed volume is 13.6% larger. In the measured cell, the relaxed fractional coordinates put the farthest atom 0.34 Å from its measured place."], "notes_on_the_results": {"notes": ["Relaxed Y₂Mo₄O₁₅: space group P2_1/c, 42 atoms in the primitive cell, 17.94 Å³ per atom, 3.53 g/cm³", "Neighbours: Y has 7 O at 2.27 to 2.54 Å. Mo1 and Mo2 have 4 O at 1.75 to 1.90 Å [MoO₄ tetrahedron, angles 107 to 114°]. O1 has 2 Mo at 1.90 Å (180° apart). O2, O3, O4, O5, O6 and O8 have 1 Mo at 1.75 to 1.79 Å and 1 Y at 2.28 to 2.54 Å. O7 has 1 Mo at 1.78 Å and 1 Y at 2.27 Å. The shortest Y–Mo distance is 3.76 Å and Mo–Mo 3.80 Å.", "Formation energy: −2.365 eV per atom, from hcp Y (space group P6_3/mmc), bcc Mo (space group Im-3m) and O₂ molecules.", "Magnetism: no moments survive from a start with parallel spins.", "Band gap (RPBE): 3.40 eV, indirect, from the zone-boundary point k = (0.5, 0, 0) to Γ. The least direct gap is 3.41 eV, at Γ. Here k is in the reciprocal axes of the conventional cell."]}, "run_times": {"this_calculation": ["The learned potential PET-MAD, first guess at the structure, which DFT may not use (42 atoms): 17 s on 4 vCPUs (AMD EPYC).", "RPBE single point, 2 runs (42 atoms): 12 s (20 k-points, spin-polarised) and 23 s (60 k-points) on 16 vCPUs.", "RPBE relaxation, 2 runs (42 atoms): 7 s (12 k-points, 2 steps) and 22 s (20 k-points, 8 steps) on 16 vCPUs.", "RPBE single point with band energies, 2 runs (42 atoms, 12 k-points): 13 s (bands at 20 k-points) and 29 s (bands at 63 k-points) on 16 vCPUs.", "Together these used 29 vCPU-minutes."]}}